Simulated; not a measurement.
{"reaction": "RhCp(CO)(OH2) → RhCp(CO) + H2O", "what": "Loss of OH2 from aqua(carbonyl)(cyclopentadienyl)rhodium as a neutral molecule, in the gas", "ligands": {"Cp": "cyclopentadienyl", "CO": "carbonyl", "OH2": "aqua"}, "about": "Each species is calculated as one uncharged molecule in vacuum, in its lowest form found, whatever its form in a real solid, liquid or vapour. Molecules are chosen to fill series, and some have never been made.", "series": ["Loss of OH2 from MCp(CO)(OH2) as a neutral molecule, in the gas", "Loss of L from RhCp(CO)L as a neutral molecule, in the gas"], "method": {"program": "The DFT code, in Gaussian basis sets, with all electrons and scalar relativity (X2C).", "structures": "Shapes, conformers and spins were searched with the learned potential OrbMol-v2. The lowest few of each spin were then relaxed in PBE0-D3(BJ), which also gave the harmonic vibrations. That used x2c-TZVPPall on C and H, and the energies' basis on other atoms.", "energies": "Single points on those structures, each with a search for lower electronic states, in x2c-TZVPPall (quadruple zeta from K on) with added diffuse functions, and with no counterpoise correction. Open shells are unrestricted, and so is a singlet where that lowers it. Each species has the spin that is lowest in ωB97M-V, which is the main method. ωB97M(2) is a double hybrid. Its second-order term can fail badly for a partly filled d shell, above all in the first row.", "CCSD(T)": "On restricted Hartree–Fock orbitals, in x2c-TZVPPall, plus MP2's change on going to x2c-QZVPPall with added diffuse functions. Hf to Hg instead have cc-pwCVTZ-PP and cc-pwCVQZ-PP, with core potentials. The valence is correlated, with any shells just under it, and the rest is frozen. It isn't extrapolated to a complete basis.", "thermal_terms": "An ideal gas at 1 bar, of rigid rotors with PBE0-D3(BJ)'s unscaled harmonic vibrations. The entropy of modes under about 100 cm⁻¹ is damped by Grimme's formula. Only one conformer counts, so entropies and free energies of floppy molecules are rough. All the methods share these terms, and the spin–orbit shift.", "charges_and_bond_orders": "Intrinsic charges and spin populations come from the DFT code's own form of intrinsic atomic orbitals, and bond orders are Wiberg–Mayer indices in similar orbitals.", "spin_orbit_coupling": "Its shift is that of self-consistent two-component PBE0, in a triple-zeta basis with spin–orbit core potentials on heavy atoms. A light degenerate radical has its first-order lowering instead, and a free F, Cl or Br atom has its hydride's shift plus that lowering (an atom's from the DFT code's built-in PBE atom)."}, "check_against_measurements": "This reaction counts as unchecked, as the check had too few cases like it. On 25 measured binding enthalpies of neutral ligands (mostly CO on transition metals, and amines and ethers on group 13), ωB97M-V is off by a mean of 13 kJ/mol (12%), and misses the marks that were set beforehand.", "check_of_the_search": "Of 139 random reactions that were searched again, with 2.5 times the effort and other random starts, 0 of 263 species and 2 of 32 saddles came out over 4 kJ/mol lower. The largest fall in a barrier was 41 kJ/mol (13%). The reaction enthalpies moved by a mean of 0.1 kJ/mol (0.04%). That leaves out 1 whose repeat hadn't ended.", "doubts": ["Some of these results are doubtful; see the notes after them."], "products_less_reactants": {"enthalpy_at_298_K_kJ_per_mol": {"ωB97M-V": 73.7, "PBE0-D3(BJ)": 72.0, "r²SCAN-D4": 78.5, "ωB97M(2)": 83.1, "CCSD(T)": 78.2}, "agreement": "The 5 values agree on its sign. They span 11 kJ/mol, or 15% of ωB97M-V's.", "its_parts_kJ_per_mol": {"ωB97M-V electronic energy": 83.2, "spin–orbit shift": -0.6, "PBE0-D3(BJ) zero-point energy": -11.9, "heating to 298 K": 3.0}, "PBE0-D3(BJ)_entropy_at_298_K_J_per_mol_K": 141, "ωB97M-V_Gibbs_energy_at_1_bar_kJ_per_mol": {"298 K": 32, "500 K": 3, "700 K": -25}, "D3(BJ)_dispersion's_part_of_PBE0's_value_kJ_per_mol": 6.6}, "the_broken_bond_in_PBE0-D3(BJ)": {"ligand": "OH2", "distances_Å": {"Rh–O": 2.207}, "bond_order": 0.24, "relaxed_force_constant_N_per_m": 87, "ligand's_intrinsic_charge_e": 0.14, "ligand's_Bader_charge_e": 0.08, "electronic_energy_to_part_the_unrelaxed_fragments_kJ_per_mol": 83, "their_relaxation_afterwards_kJ_per_mol": {"the rest": -1, "the ligand": 0}}, "ceilings_on_the_rate": {"method": "A rough ceiling, as no path was searched: the equilibrium constant, times the rate at which the two products would rejoin if every collision of hard spheres 5 Å across did so, and at most kT/h. A barrier to rejoining, a change of spin or the need to line up makes the real rate lower, perhaps by powers of ten. It's the forward rate alone, in the high-pressure limit, so a small molecule at a reactor's pressure can be far slower, and a surface far faster. The rates aren't checked against measurements, and an error of 10 kJ/mol changes one 8-fold at 300 °C. The methods share their entropies, whose error can be tenfold too, and isn't in the spread.", "200 °C": {"log10_of_the_rate_per_s": {"ωB97M-V": 9.2, "PBE0-D3(BJ)": 9.4, "r²SCAN-D4": 8.7, "ωB97M(2)": 8.2, "CCSD(T)": 8.7}, "spread_across_methods_in_powers_of_ten": 1.2, "in_ωB97M-V": {"set_by": "the products' parting", "ΔH_kJ_per_mol": 72, "log10_of_the_prefactor_of_exp(−ΔH/RT)_per_s": 17.2}}, "300 °C": {"log10_of_the_rate_per_s": {"ωB97M-V": 10.6, "PBE0-D3(BJ)": 10.8, "r²SCAN-D4": 10.2, "ωB97M(2)": 9.7, "CCSD(T)": 10.2}, "spread_across_methods_in_powers_of_ten": 1.0, "in_ωB97M-V": {"set_by": "the products' parting", "ΔH_kJ_per_mol": 71, "log10_of_the_prefactor_of_exp(−ΔH/RT)_per_s": 17.1}}, "400 °C": {"log10_of_the_rate_per_s": {"ωB97M-V": 11.5, "PBE0-D3(BJ)": 11.7, "r²SCAN-D4": 11.2, "ωB97M(2)": 10.8, "CCSD(T)": 11.2}, "spread_across_methods_in_powers_of_ten": 0.9, "in_ωB97M-V": {"set_by": "the products' parting", "ΔH_kJ_per_mol": 70, "log10_of_the_prefactor_of_exp(−ΔH/RT)_per_s": 17.0}}}, "species": [{"species": "RhCp(CO)(OH2)", "name": "aqua(carbonyl)(cyclopentadienyl)rhodium", "formula": "C6H7O2Rh", "spin": "singlet", "spins_tried": ["singlet", "triplet"], "starts_relaxed": {"by the learned potential": 38, "by DFT, until clearly higher": 3}, "in_PBE0-D3(BJ)": {"bonds_to_the_centre": [{"ligand": "Cp", "count": 1, "binds": "by 5 of its 5 possible donor atoms", "distances_Å": {"Rh–C": [2.125, 2.27, 2.271, 2.31, 2.31]}, "sum_of_those_bonds'_orders": 1.21, "ligand's_intrinsic_charge_e": -0.41}, {"ligand": "CO", "count": 1, "distances_Å": {"Rh–C": 1.81}, "bond_order": 1.24, "relaxed_force_constant_N_per_m": 369, "ligand's_intrinsic_charge_e": -0.21}, {"ligand": "OH2", "count": 1, "distances_Å": {"Rh–O": 2.207}, "bond_order": 0.24, "relaxed_force_constant_N_per_m": 87, "ligand's_intrinsic_charge_e": 0.14}], "angles_degrees": {"C–Rh–Cp": [137], "C–Rh–O": [93], "Cp–Rh–O": [130]}, "centre's_charge_e": {"intrinsic": 0.47, "Bader": 0.43}, "dipole_moment_D": 3.04, "highest_filled_level_eV": -4.95, "orbital_gap_eV": 3.57, "zero_point_energy_kJ_per_mol": 308.3, "entropy_at_298_K_J_per_mol_K": 412, "strongest_harmonic_infrared_bands_[cm⁻¹,km/mol]": [[492, 232], [786, 74], [1627, 74], [2040, 1046], [3940, 120]], "atoms_Å": "Rh 0.000 0.000 0.000; C 0.538 -1.133 1.940; C 1.541 -1.342 0.991; C 2.033 -0.043 0.615; C 1.439 0.940 1.483; C 0.475 0.275 2.244; H -0.082 -1.895 2.388; H 1.849 -2.286 0.573; H 2.841 0.142 -0.075; H 1.659 1.995 1.496; H -0.198 0.730 2.955; C 0.124 0.390 -1.764; O 0.188 0.637 -2.888; O -2.205 -0.088 -0.060; H -2.509 0.756 -0.400; H -2.440 -0.744 -0.720"}}, {"species": "RhCp(CO)", "name": "carbonyl(cyclopentadienyl)rhodium", "formula": "C6H5ORh", "spin": "singlet", "spins_tried": ["singlet", "triplet"], "electronic_energies_of_other_low_spins_over_this_one_kJ_per_mol": {"triplet": {"ωB97M-V": 8.7, "PBE0-D3(BJ)": 3.5, "r²SCAN-D4": 1.0, "ωB97M(2)": 16.2}}, "starts_relaxed": {"by the learned potential": 82, "by DFT, until clearly higher": 2}, "in_PBE0-D3(BJ)": {"bonds_to_the_centre": [{"ligand": "Cp", "count": 1, "binds": "by 5 of its 5 possible donor atoms", "distances_Å": {"Rh–C": [2.115, 2.259, 2.259, 2.307, 2.308]}, "sum_of_those_bonds'_orders": 1.35, "ligand's_intrinsic_charge_e": -0.33}, {"ligand": "CO", "count": 1, "distances_Å": {"Rh–C": 1.829}, "bond_order": 1.17, "relaxed_force_constant_N_per_m": 320, "ligand's_intrinsic_charge_e": -0.15}], "angles_degrees": {"C–Rh–Cp": [137]}, "centre's_charge_e": {"intrinsic": 0.49, "Bader": 0.39}, "dipole_moment_D": 2.36, "highest_filled_level_eV": -5.4, "orbital_gap_eV": 2.83, "zero_point_energy_kJ_per_mol": 239.7, "entropy_at_298_K_J_per_mol_K": 364, "strongest_harmonic_infrared_bands_[cm⁻¹,km/mol]": [[565, 19], [788, 72], [1030, 21], [1388, 12], [2065, 1076]], "atoms_Å": "Rh 0.000 0.000 0.000; C 1.709 1.435 -0.586; C 0.484 2.105 -0.661; C -0.117 2.011 0.646; C 0.835 1.415 1.550; C 1.925 1.011 0.772; H 2.392 1.267 -1.405; H 0.049 2.567 -1.531; H -1.059 2.452 0.933; H 0.705 1.276 2.610; H 2.794 0.477 1.127; C -1.739 -0.560 0.103; O -2.834 -0.896 0.172"}}, {"species": "H2O", "name": "water", "formula": "H2O", "smiles": "O", "spin": "singlet"}], "notes_on_the_results": {"doubts": ["The DFT code warned of RhCp(CO) in r²SCAN-D4 (changed spin), so that method's value is less sure.", "In ωB97M-V the triplet of RhCp(CO) is only 9 kJ/mol higher, which is too little to be sure of its spin."]}, "run_times": ["search over shapes, conformers and spins, with the learned potential OrbMol-v2, 3 runs (3 to 16 atoms): 13 to 181 s each on 4 vCPUs (AMD EPYC).", "PBE0-D3(BJ) relaxations and vibrations, in the DFT code, 2 runs (13 to 16 atoms): 373 to 498 s each on 8 vCPUs (AMD EPYC).", "single points in four functionals, with PBE0's charges and bond orders, in the DFT code, 4 runs (13 to 16 atoms): 153 to 832 s each on 8 vCPUs (AMD EPYC, Intel Xeon).", "PBE0-D3(BJ) relaxation along soft imaginary modes, and vibrations, in the DFT code (16 atoms): 805 s on 8 vCPUs (Intel Xeon).", "PBE0-D3(BJ) relaxations and vibrations, in the DFT code (3 atoms): 7 s on 4 vCPUs (AMD EPYC).", "single points in four functionals, with PBE0's charges and bond orders, in the DFT code (3 atoms): 13 s on 4 vCPUs (AMD EPYC).", "PBE0 single points without and with spin–orbit coupling, in the DFT code (16 atoms): 45 s on 8 vCPUs (Intel Xeon).", "CCSD(T) in a triple-zeta basis, and MP2 in a quadruple-zeta one, in the DFT code, 2 runs (13 to 16 atoms): 193 to 1,001 s each on 16 vCPUs (AMD EPYC, Intel Xeon).", "PBE0 single points without and with spin–orbit coupling, in the DFT code, 2 runs (3 to 13 atoms): 3 to 126 s each on 4 vCPUs (AMD EPYC).", "CCSD(T) in a triple-zeta basis, and MP2 in a quadruple-zeta one, in the DFT code (3 atoms): 3 s on 4 vCPUs (AMD EPYC).", "PBE0-D3(BJ) single points of the two unrelaxed fragments, in the DFT code (13 atoms): 60 s on 4 vCPUs (Intel Xeon)."]}